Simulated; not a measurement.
{"formula": "TaFeGe", "space_group": "Pnma", "property": "a calculation that gave no result", "of": {"calculation": "a search for hops corrected by DFT", "settings": {"ion": "Fe", "by": "interstitial", "directions": 1}}, "method": {"name": "a search for hops corrected by DFT, for the crystal as relaxed in r²SCAN", "program": "UPET 0.3.1, and the DFT code"}, "notes": ["The remaining notes are on the crystal's structure and ground state.", "r²SCAN can give a metal moments that are too large, or that the real one lacks, and can choose the wrong order."], "structure": {"cell": {"a": 6.413, "b": 3.565, "c": 7.626}, "sites": [["Ta", "4c", 0.0378, 0.25, 0.1627], ["Fe", "4c", 0.1351, 0.25, 0.5615], ["Ge", "4c", 0.2634, 0.25, 0.8643]], "relaxed_in": "r²SCAN", "starting_structure": "a calculated one from the Materials Project"}, "ground_state": {"method": "r²SCAN", "program": "dft", "energy_above_hull_meV_per_atom": 0, "magnetic_order": "antiferromagnetic"}, "notes_on_the_results": {"notes": ["No barrier is given for interstitial Fe, since DFT didn't settle the saddle in 10 steps from the learned potential's structure. The search ran in the learned potential PET-OMat, in a supercell of 48 atoms that repeats every 9.6 Å, with the crystal's lattice held. The interstitial is neutral, since the crystal is a metal. As the potential relaxes it in this supercell, without DFT, the interstitial can rest in several forms. Form A is at (0.39, 0.25, 0.15), with 2 Ta at 2.21 to 2.52 Å, 3 Fe at 2.22 to 2.43 Å and 5 Ge at 2.36 to 2.71 Å. Form B, which is 0.15 eV higher, is a pair of Fe atoms 2.16 Å apart that share one Fe site. Form C, which is 0.29 eV higher, is at (0.09, 0.75, 0.09), with 1 Fe at 2.10 Å, 3 Ta at 2.32 to 2.36 Å and 4 Ge at 2.35 to 2.55 Å. In r²SCAN, form A is the lowest, and form C is 0.70 eV higher and form B is 0.70 eV higher. Energies are counted from the interstitial's lowest form, and the potential's values, in the same supercell, are in brackets. Those values, all of the potential's other figures below and the lengths of the hops come from structures that the potential relaxed and DFT didn't. The interstitial's hop calculated in r²SCAN is one from form A to form A, in which 2 atoms move together, by 1.93 and 1.91 Å, with its saddle at 0.61 eV (0.37). DFT's steps broke off before they had settled the saddle at 0.61 eV, so that energy is only the last step's, and is no result. The potential's own energies, on structures that it relaxed and DFT didn't, give 0.37 eV in this supercell. Taken as they stand, DFT's give a path along b at 0.61 eV. That figure comes from a run that broke down, so it is no result. DFT starts each form from the potential's structure, and can relax it into another, so two forms with one energy in DFT may have become the same. The potential's own figures are also in doubt, since the interstitial's forms shift against each other by 0.36 eV between supercells of 48 and 288 atoms. Within one search, any second potential only recalculates the energies, with no atom moved, and its figures aren't given here."]}, "run_times": {"this_calculation": ["The learned potential PET-OMat, relaxations and nudged elastic bands for an interstitial's hops, then single points of the smaller cell in MACE-MPA-0 (49 atoms, at least 30 paths, minima and saddles relaxed again with 289 atoms): 71 min on 16 vCPUs (Intel Xeon).", "The learned potential PET-OMat, finite-difference Hessian to precondition DFT's steps, 4 runs (49 atoms): 24 to 27 s each on 4 vCPUs (AMD EPYC), summing to 1.7 min.", "r²SCAN single point, 24 runs (49 atoms, 72 k-points, spin-polarised): 3.5 to 9.1 min each on 16 vCPUs, summing to 2.1 h.", "Together these used 52 vCPU-hours."]}}